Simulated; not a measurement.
{"formula": "Mn2AlSi", "space_group": "I4/mmm", "property": "orbital make-up of the electronic states", "method": {"name": "r²SCAN, with Löwdin's projections of the states", "program": "our DFT code", "known_error": "In our tests on 61 crystals, our DFT code and VASP agreed within 0.05 eV on a centre and 1 point on a share nine times in ten, but another choice of orbitals often changes a share by 10 to 60% of itself, and typically moves a centre by 0.1 eV, or by 0.3 for an early metal's d and 0.7 for a metal's p."}, "notes": ["Our DFT code projects the states on free atoms' orbitals, made orthogonal by Löwdin's method, and our own script averages over energy, so counts and shares are approximate.", "A shell's centre is the mean energy of the middle 80% of its filled states, over all its element's atoms, and its marks are the means around their 10% and 90% points. Its count includes its share of the bonds, so a formally empty shell has one too.", "Energies are from the Fermi level, and states are counted down to −12 eV, or −17 for Al 3p and Si 3p. A shell may have gaps between its marks, so its centre is a mean and needn't be a level. Weight in a distant band can pull a mark far out, and the centre too.", "Densities of states are of both spins, and are converged to about 5%, except beside narrow peaks and in dips. Those at the Fermi level are averaged over about 0.1 eV, so beside a steep edge they take in its tail.", "The rest of the states lies in shells that aren't named, such as most elements' outer s, or in no orbital, as between the atoms. Most metals' empty p shells aren't projected on, so their neighbours' counts and shares take in part of that weight.", "The remaining notes are on the crystal's structure and ground state.", "r²SCAN can give a metal moments that are too large, or that the real one lacks, and can choose the wrong order."], "values": {"filled_shells": {"Mn 3d": {"electrons_per_atom": 5.9, "centre_eV": -2.5, "lower_mark_eV": -4.7, "upper_mark_eV": -0.8}, "Al 3p": {"electrons_per_atom": 2.4, "centre_eV": -4.66, "lower_mark_eV": -10.1, "upper_mark_eV": -1.3}, "Si 3p": {"electrons_per_atom": 3.1, "centre_eV": -4.48, "lower_mark_eV": -7.6, "upper_mark_eV": -1.3}}, "states_at_the_fermi_level_per_eV_per_atom": 0.62, "mean_states_per_eV_per_atom_in_ranges_from_the_fermi_level": {"−1.5 to 0 eV": 0.62, "−0.3 to 0 eV": 0.55, "0 to 0.3 eV": 0.42, "0 to 1.5 eV": 0.48}, "shares_at_the_fermi_level_percent": {"Mn 3d": 76, "Si 3p": 9, "Al 3p": 5, "the rest": 9}, "states_at_the_fermi_level_per_eV_per_atom_of_its_element": {"Mn 3d": 0.94, "Al 3p": 0.13, "Si 3p": 0.23}}, "structure": {"cell": {"a": 3.781, "c": 7.2}, "sites": [["Mn", "4d", 0, 0.5, 0.25], ["Al", "2a", 0, 0, 0], ["Si", "2b", 0, 0, 0.5]], "relaxed_in": "r²SCAN", "starting_structure": "a calculated one from the Alexandria database"}, "ground_state": {"method": "r²SCAN", "program": "our DFT code", "energy_above_hull_meV_per_atom": 33, "magnetic_order": "antiferromagnetic"}, "notes_on_the_results": {"notes": ["Within 1.5 eV of the Fermi level the density of states, per eV and atom and averaged over about 0.1 eV, is highest (1.12) at −1.20 eV. Within 1.5 eV of the Fermi level it is lowest (0.27) at +0.40 eV."]}, "run_times": {"this_property": ["Our DFT code, r²SCAN single point with density of states (8 atoms, 405 k-points, 2,601-point k-mesh for the density of states, spin-polarised): 8 s on 16 vCPUs (AMD EPYC)."]}}